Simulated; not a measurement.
{"formula": "Mg30CoVO32", "space_group": "P4/mmm", "property": "relaxed structure and formation energy", "method": {"name": "r²SCAN+U (U = 2.3 eV on Co and 1 eV on V)", "program": "dft", "known_error": "On oxides and halides with a U in our tests, it missed measured formation enthalpies by 0.03 eV per atom and volumes by 1% on average. Its competing phases and elements may have used any of our builds. Put on one zero, their energies agreed within 0.13 meV per atom in nine of ten, but about one magnetic run in fifty ended in another state."}, "notes": ["A learned potential took the relaxation's first steps, and DFT finished it. No distortion of lower symmetry was looked for, except any that an order of spins or orbitals brings, so the crystal may be unstable against one.", "The hull is built from a list of measured and predicted phases of these elements, in the same method. Most of those were relaxed by a learned potential and then loosely by DFT, which in a few left the potential's cell as it was.", "The energies of the metals with a U, and of O₂, F₂ and Cl₂, each have a shift that is fitted to measured formation enthalpies.", "A label such as Mg1 counts that element's sites, in the structure's order.", "The formation energy is relative to hcp Mg, Co's fitted energy, V's fitted energy and O₂'s fitted energy.", "In our tests on oxides, the gap in r²SCAN with a U missed measured ones by 0.5 eV on average, and was about as often too wide as too narrow.", "r²SCAN+U can choose the wrong magnetic order, or give one to a crystal that really has none."], "caution": "Some of these results are doubtful; see the notes after them.", "structure": {"cell": {"a": 8.423, "c": 8.423}, "sites": [["Mg", "1a", 0, 0, 0], ["Mg", "1c", 0.5, 0.5, 0], ["Mg", "2e", 0, 0.5, 0.5], ["Mg", "2f", 0, 0.5, 0], ["Mg", "4j", 0.2499, 0.2499, 0], ["Mg", "4k", 0.2495, 0.2495, 0.5], ["Mg", "8s", 0.2499, 0, 0.2501], ["Mg", "8t", 0.2495, 0.5, 0.2496], ["Co", "1b", 0, 0, 0.5], ["V", "1d", 0.5, 0.5, 0.5], ["O", "2g", 0, 0, 0.2469], ["O", "2h", 0.5, 0.5, 0.2455], ["O", "4i", 0, 0.5, 0.2494], ["O", "4l", 0.25, 0, 0], ["O", "4m", 0.2524, 0, 0.5], ["O", "4n", 0.2496, 0.5, 0], ["O", "4o", 0.2456, 0.5, 0.5], ["O", "8r", 0.25, 0.25, 0.2504]], "relaxed_in": "r²SCAN+U (U = 2.3 eV on Co and 1 eV on V)", "before_relaxation": {"source": "a calculated one from the Materials Project", "space_group": "P4/mmm", "cell": {"a": 8.536, "c": 8.533}, "sites": [["Mg", "1a", 0, 0, 0], ["Mg", "1c", 0.5, 0.5, 0], ["Mg", "2e", 0, 0.5, 0.5], ["Mg", "2f", 0, 0.5, 0], ["Mg", "4j", 0.2493, 0.2493, 0], ["Mg", "4k", 0.2463, 0.2463, 0.5], ["Mg", "8s", 0.2485, 0, 0.2512], ["Mg", "8t", 0.2486, 0.5, 0.2487], ["Co", "1b", 0, 0, 0.5], ["V", "1d", 0.5, 0.5, 0.5], ["O", "2g", 0, 0, 0.2438], ["O", "2h", 0.5, 0.5, 0.248], ["O", "4i", 0, 0.5, 0.2496], ["O", "4l", 0.2509, 0, 0], ["O", "4m", 0.2587, 0, 0.5], ["O", "4n", 0.2504, 0.5, 0], ["O", "4o", 0.2525, 0.5, 0.5], ["O", "8r", 0.2503, 0.2503, 0.2506]]}}, "values": {"formation_energy_eV_per_atom": -2.96, "energy_above_hull_meV_per_atom": 18, "band_gap_eV": 1.35, "density_g_per_cm3": 3.75, "volume_Å3_per_atom": 9.34, "magnetic_order": "ferrimagnetic", "kind_of_order_is_decided_in_this_method": true, "net_moment_μB_per_formula_unit": 0.0, "dimensions_of_bonding": 3, "is_polar": false, "nearest_neighbours_Å": {"Mg–O": 2.07, "Co–O": 2.13, "V–O": 2.14}, "neighbours": {"Mg1, Mg2, Mg3, Mg4, Mg5, Mg6, Mg7 and Mg8": "6 O at 2.07 to 2.11 Å [MgO₆ octahedron]", "Co": "6 O at 2.13 Å [CoO₆ octahedron]", "V": "6 O at 2.14 Å [VO₆ octahedron]", "O1 and O5": "5 Mg at 2.08 to 2.11 Å and 1 Co at 2.13 Å", "O2 and O7": "5 Mg at 2.07 to 2.11 Å and 1 V at 2.14 Å", "O3, O4, O6 and O8": "6 Mg at 2.10 to 2.11 Å"}, "shortest_distances_of_other_pairs_Å": {"Mg–Co": 2.97, "Mg–Mg": 2.97, "Mg–V": 2.98}, "lowest_mixture_of_other_formulas": [{"formula": "MgO", "space_group": "Fm-3m", "share_of_atoms": 0.938, "formation_energy_eV_per_atom": -3.047, "structure_is_from": "the Materials Project"}, {"formula": "CoV2O4", "space_group": "C2/m", "share_of_atoms": 0.055, "formation_energy_eV_per_atom": -2.209, "structure_is_from": "the Materials Project"}, {"formula": "Co", "share_of_atoms": 0.008}], "energy_above_that_mixture_meV_per_atom": 18}, "notes_on_the_results": {"notes": ["The lowest orders that were compared lie within 1 meV per magnetic atom of each other, so in this method the crystal would order only below about 10 K, if at all, unless other pairs of spins couple more strongly.", "Through its 6 O, each Mg shares edges with 10 to 12 Mg, 0 to 1 Co and 0 to 1 V, and corners with 2 to 6 Mg (Mg–O–Mg 178 to 180°), 0 to 2 Co and 0 to 2 V. Through its 6 O, Co shares edges with 12 Mg, and corners with 6 Mg. Through its 6 O, V shares edges with 12 Mg, and corners with 6 Mg.", "The lowest calculated mixture of competing phases rests on the fitted energy of Co, with which that metal's compounds are usually off by 0.1 eV for each of its atoms, and seldom by over 0.3. Alloys and other metal-rich compounds of Co are left out in r²SCAN+U, and one of them might lower the mixture.", "Occupations of the d shells' natural orbitals, out of 1 for each spin, with U = 2.3 eV on Co and 1 eV on V: Co, majority 1.00 × 5 and minority 0.99 × 2, 0.13 × 2, 0.05; V, majority 0.99 × 3, 0.16 × 2 and minority 0.14 × 2, 0.05 × 3.", "The electrons with a U may settle in several states, and this is the lowest that a search found in this cell. The orbitals with a U have less symmetry than the starting structure, and the atoms were free to follow.", "Whether the band gap is direct is left open, since the calculated cell is nearly 32 copies of a smaller one, whose bands it folds together."]}, "run_times": {"relaxation_and_ground_state": ["The learned potential PET-OMat, first guess at the structure, which DFT may not use (64 atoms): 11 s on 4 vCPUs (Intel Xeon).", "r²SCAN+U single point (64 atoms, 3×3×3 k-mesh, spin-polarised): 74 s on 16 vCPUs (Intel Xeon).", "r²SCAN+U search for the lowest filling of the orbitals (64 atoms, 4 k-points, spin-polarised, light settings): 3.7 min on 16 vCPUs (Intel Xeon).", "r²SCAN+U search for the lowest filling of the orbitals (64 atoms, 4 k-points, spin-polarised, light settings): 82 s on 4 vCPUs (Intel Xeon).", "r²SCAN+U single point, 15 runs: from 7 s (64 atoms, 18 k-points, light settings) to 89 s (128 atoms, 9 k-points, spin-polarised, light settings) on 16 vCPUs, summing to 8.4 min.", "r²SCAN+U relaxation, 5 runs (spin-polarised): from 36 s (64 atoms, 3×3×3 k-mesh, 5 steps) to 2.4 min (128 atoms, 48 k-points, 2 steps) on 16 vCPUs, summing to 7.2 min.", "r²SCAN+U single point with band energies, 2 runs (64 atoms, 96 k-points, bands at 48 k-points, spin-polarised): 2.9 to 3.4 min each on 16 vCPUs (Intel Xeon).", "Together these used 7.3 vCPU-hours."]}}